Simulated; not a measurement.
{"formula": "CsAmCl3", "space_group": "P4/mbm", "property": "band gap", "method": {"name": "HSE06, without phonons or spin–orbit coupling", "program": "our DFT code", "known_error": "We have no test on such magnets, and in our tests on four magnetic dioxides of actinides HSE06 missed the measured gap by 0.3 eV on average."}, "notes": ["With americium this gap may depend on the code: in our one test, of its diiodide, VASP's was 0.4 eV narrower than our DFT code's.", "Spin–orbit coupling, which is left out, splits the 5f bands of americium, and may change this gap markedly.", "HSE06 with spin–orbit coupling isn't set up here for magnets.", "The remaining notes are on the crystal's structure and ground state.", "Nearly all the compounds of Am from which the hull is built are copies of like elements' compounds, so a missing competing phase is likelier than usual.", "In our tests against measurement, r²SCAN bound trivalent americium too weakly, by about 0.8 eV for each Am atom, and tetravalent by 0.4. So it can make americium divalent where it really isn't.", "r²SCAN puts the filled 5f levels of americium too high and the empty ones too low, so the real gap may be much wider than r²SCAN's, as it was by 1.5 to 2 eV in our tests of three dioxides.", "The ground state's two gaps alone don't show whether spin–orbit coupling has inverted the bands.", "r²SCAN+rVV10 can choose the wrong magnetic order, or give one to a crystal that really has none."], "structure": {"cell": {"a": 7.732, "c": 5.69}, "sites": [["Cs", "2c", 0, 0.5, 0.5], ["Am", "2a", 0, 0, 0], ["Cl", "2b", 0, 0, 0.5], ["Cl", "4g", 0.1873, 0.6873, 0]], "relaxed_in": "r²SCAN+rVV10", "starting_structure": "a calculated one, made by putting other elements into a structure from the Materials Project or the Crystallography Open Database, with its cell estimated from like compounds, by learned potentials and a fit to DFT's volumes"}, "values": {"band_gap_eV": 2.15, "gap_type": "direct", "valence_top_at": "Γ", "conduction_bottom_at": "Γ", "least_direct_gap_eV": 2.15, "band_gap_with_spin_orbit_eV": null}, "ground_state": {"method": "r²SCAN+rVV10", "program": "our DFT code", "energy_above_hull_meV_per_atom": 24, "band_gap_eV": 0.93, "band_gap_with_spin_orbit_eV": 0.28, "magnetic_order": "ferromagnetic"}, "notes_on_the_results": {"notes": ["Both edges belong to the majority spin."]}, "run_times": {"this_property": ["Our DFT code, HSE06 single point with band energies (10 atoms, 36 k-points, bands at 6 k-points, spin-polarised): 4.0 min on 16 vCPUs (Intel Xeon)."]}}